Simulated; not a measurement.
{"formula": "MgCdTe2", "space_group": "Pmn2_1", "property": "point defect", "of": {"defect": "interstitial H"}, "method": {"name": "r²SCAN+rVV10 supercell at one k-point, searched from several starting structures in PBEsol, corrected for its size, and set against HSE06's band edges", "program": "VASP 6.6.1, with our DFT code for the band edges and the permittivity, and pydefect 0.10.1 for the correction", "known_error": "Hydrogen's levels were 0.07 eV from measured ones on average in eight semiconductors; formation energies were 0.5 eV off for Schottky and Frenkel pairs, nearly all in halides, and a like calculation of neutral oxygen vacancies was 0.8 eV off."}, "notes": ["Charges from +1 to −1 were calculated, in a supercell of 48 atoms whose images lie 10.9 Å apart. There, at one mean-value k-point, away from Γ, VASP relaxed twelve defect structures with PBEsol, and then, with r²SCAN+rVV10, the best at each charge that the defect held. A relaxation stops, often at its first step in the second functional, once it is predicted to gain under 4 meV more in the first or 8 meV in the second, and that gain is counted. One that runs out of steps may have up to 50 meV left. The size correction (after Kumagai and Oba) uses a static permittivity of 8.4 to 8.8 by axis.", "H₂ is taken as no richer than at 1000 K and 1 bar, and all else is at 0 K.", "Only its likeliest places were calculated, so a lower one may have been missed. Only the nearest neighbours are listed, so longer bonds may be left out.", "The remaining notes are on the crystal's structure and ground state.", "The gap in r²SCAN+rVV10 is typically 20 to 30% too narrow, by our tests.", "With spin–orbit coupling a gap in r²SCAN+rVV10 is usually too narrow, so it needn't be nearer the real one than the gap without."], "caution": "Some of these results are doubtful; see the notes after them.", "values": {"host_band_gap_eV": 2.35, "stable_charges": [1, -1], "transition_levels": [{"charges": "+1/-1", "above_valence_band_eV": 1.17, "below_conduction_band_eV": 1.19}], "formation_energy_with_fermi_level_at_valence_band_top_eV": {"+1": 0.9, "-1": 3.23}, "formation_energy_with_fermi_level_in_mid_gap_eV": 2.05, "growth_for_these_energies": {"favours_the_defect": "most", "chemical_potentials_from_elements_at_0_K_eV": {"H": -0.71}, "in_equilibrium_with": ["H₂ gas at 1000 K and 1 bar"]}}, "structure": {"cell": {"a": 4.587, "b": 7.908, "c": 7.498}, "sites": [["Mg", "2a", 0, 0.0815, 0], ["Cd", "2a", 0, 0.4142, 0.4996], ["Te", "2a", 0, 0.0777, 0.372], ["Te", "2a", 0, 0.4134, 0.8768]], "relaxed_in": "r²SCAN+rVV10", "starting_structure": "a calculated one from the Alexandria database"}, "ground_state": {"method": "r²SCAN+rVV10", "program": "our DFT code", "energy_above_hull_meV_per_atom": 3, "magnetic_order": "none"}, "notes_on_the_results": {"notes": ["Aligned by the mean electrostatic potential, HSE06's valence-band top lies 0.25 eV below r²SCAN+rVV10's, and its conduction-band bottom 0.11 eV above r²SCAN+rVV10's, whose gap is 2.00 eV with the supercell's settings. These values leave out spin–orbit coupling, which narrows the ground state's gap by 0.22 eV. Unless it is said below, a deep level stays put while those edges move, so its depth changes by that edge's shift.", "The level (+1/−1) takes more than one electron at once (negative U), and there the charge 0 lies 0.33 eV higher with its hole self-trapped (and its self-interaction taken out).", "At a charge of +1, it has 1 Te at 1.69 Å, and one Cd atom has moved 0.7 Å away from it. At a charge of −1, it has 2 Mg at 1.85 to 1.88 Å, and 2 Mg atoms have moved 0.7 Å towards it.", "The following capture's numbers are only for information, and aren't settled, since one of its two states is never stable. At a charge of 0 the defect can capture an electron from the conduction-band bottom, which frees 1.51 eV. The atoms then move, by 5.5 amu^½ Å in mass-weighted distance, and give 1.04 eV to phonons, so the emission peaks at 0.47 eV. Of that relaxation, 0.10 eV is the correction for the cell's size, mostly for the ions' polarisation beyond it. The motion and its forces are only those within the cell. By the forces that set off that motion, the phonons' mean energy is 57 meV, and so the Huang–Rhys factor is 18. That makes the band 0.57 eV wide at half its height in the cold, and 0.64 eV at 300 K. The two states' parabolas cross 0.05 eV up, which is the classical barrier to capture without light. Any error in HSE06's gap passes into these energies. This capture is at the level (0/−1), 0.84 eV above the valence-band top and 1.51 eV below the conduction-band bottom. That isn't among the levels above, since the state at a charge of 0 misses being stable by 0.33 eV where it comes nearest. In that state the hole traps itself. 37% of its orbital is on one Te, with 32% on one H nearby. The Te's 3 bonds to Mg, of 2.74 to 2.79 Å, lengthen by between 0.04 and 0.06 Å, and its bond to Cd, of 2.79 Å, lengthens by 0.07 Å. At one H, the angle between its two bonds opens from 121° to 150°. Of the atoms that hold it, one H and one Te close from 3.19 to 2.51 Å.", "With the Fermi level at the valence-band top, the formation energy is 2.39 eV at a charge of 0. By these runs that charge is never stable.", "Another form of this crystal is 1 meV per atom lower, so this one may be unstable to a distortion that this supercell can't hold."]}, "run_times": {"this_property": ["Our DFT code, r²SCAN single point, 2 runs (8 atoms): 7 s (45 k-points) and 14 s (144 k-points) on 4 vCPUs (AMD EPYC).", "Our DFT code, r²SCAN single point with band energies, 2 runs (8 atoms, 45 k-points): 6 s (bands at 4 k-points) and 11 s (bands at 48 k-points) on 4 vCPUs (AMD EPYC).", "Our DFT code, HSE06 single point with band energies (8 atoms, 45 k-points, bands at 2 k-points): 65 s on 16 vCPUs (AMD EPYC).", "Our DFT code, r²SCAN single point with band energies (8 atoms, 72 k-points, bands at 4 k-points): 13 s on 4 vCPUs (AMD EPYC).", "Our DFT code, r²SCAN DFPT Γ-point phonons, permittivity and Born charges with their ground state (8 atoms, 54 k-points, further k-points of its own for the field's response): 58 s on 16 vCPUs (AMD EPYC).", "pydefect, finite-size charge corrections, 21 runs: 2 to 5 s each on 4 vCPUs (AMD EPYC), summing to 55 s.", "Its runs, timed or not, include those on the perfect crystal, and any on an element, but not those behind its hull of competing phases."]}}